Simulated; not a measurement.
{"formula": "Y4As2PS", "space_group": "P2/m", "property": "plasma frequency and Fermi velocity", "method": {"name": "r²SCAN", "program": "The DFT code and BoltzTraP2 26.3.1", "known_error": "In our tests on 28 metals, its plasma frequencies missed the measured ones by 13% in the median and were mostly too high, most of all in the magnets Fe and FeSn, at 1.7 and 2.6 times the measured."}, "notes": ["BoltzTraP2 interpolated the bands from 784 irreducible k-points. The sums over the Fermi surface are at 300 K, without spin–orbit coupling. The plasma frequency is Drude's, unscreened. All electrons are taken to have one mean free path λ, which isn't calculated. Correlations that make electrons heavier are left out."], "values": {"plasma_frequency_eV": 3.98, "rms_fermi_velocity_1e5_m_per_s": 8.31, "resistivity_times_mean_free_path_1e-16_ohm_m2": 25.9, "lowest_plasma_frequency_eV": 3.96, "highest_plasma_frequency_eV": 4.01, "resistivity_times_mean_free_path_along_best_axis_1e-16_ohm_m2": 25.6, "resistivity_times_mean_free_path_along_worst_axis_1e-16_ohm_m2": 26.4}, "structure": {"cell": {"a": 6.992, "b": 4.048, "c": 7.001, "beta": 109.45}, "sites": [["Y", "2m", 0.2542, 0, 0.7546], ["Y", "2n", 0.2513, 0.5, 0.2466], ["As", "1a", 0, 0, 0], ["As", "1f", 0, 0.5, 0.5], ["P", "1e", 0.5, 0.5, 0], ["S", "1g", 0.5, 0, 0.5]], "relaxed_in": "r²SCAN", "starting_structure": "a calculated one from the Alexandria database"}, "ground_state": {"method": "r²SCAN", "program": "dft", "energy_above_hull_meV_per_atom": 10, "magnetic_order": "none"}, "notes_on_the_results": {"notes": ["The plasma frequency is 4.01 eV along b, 3.98 along a and 3.96 normal to the ab plane, with a root mean square of 3.98. On their own k-mesh, these sums have 0.21 states per eV and atom at the Fermi level.", "The resistivity times λ is 25.6 × 10⁻¹⁶ Ω m² along b, 25.7 at 6° from [101] and 26.4 at 5° from [10−1], with a harmonic mean of 25.9."]}, "run_times": {"this_property": ["r²SCAN single point with band energies, 5 runs (8 atoms, 240 k-points): from 9 s (bands at 113 k-points) to 19 s (bands at 320 k-points) on 16 vCPUs (AMD EPYC), summing to 71 s.", "BoltzTraP2, band interpolation and Boltzmann transport, 3 runs (8 atoms, 2 bands): from 5 s (113 irreducible k-points) to 6 s (784 irreducible k-points) on 4 vCPUs (AMD EPYC), summing to 17 s.", "Together these used 20 vCPU-minutes."]}}